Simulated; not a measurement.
{"formula": "CdSiAs2", "space_group": "I-42d", "property": "the electronic and static permittivities, Born charges and optical vibrations at Γ", "method": {"name": "the dielectric response, starting from the crystal as relaxed in PBE0", "program": "our DFT code", "run_in": "PBE0", "by_quantity": ["birefringence: PBE0, of the electrons alone, at long wavelengths; in size", "refractive index: PBE0, of the electrons alone, at long wavelengths"], "in_general": "Perturbation theory gives the electronic permittivity and, except in most magnets, the Born charges. Where it can't take the ground state's functional, another stands in. Harmonic vibrations give the ions' part. Against measurements, r²SCAN's electronic permittivity was typically 5% off (HSE06's 2%), at worst 31% high or 66% low, and the top frequency 3%. Across 120 crystals, r²SCAN's static permittivity was typically 4% off below 20, and 21% above. Our DFT code gives the electrons' response and force constants. A repeat uses VASP. Our own scripts take slopes where runs give only forces or Berry phases, impose symmetry and sum rules, find the modes, and apply Gonze and Lee's formulas.", "caveats": ["Our DFT code calculated the response to a field and the vibrations at Γ by perturbation theory in PBE0, for the relaxed crystal. The force constants come from a coarser k-mesh than usual, and are corrected by the change that r²SCAN shows between the two. The field's k-mesh was a little too coarse. So the response is corrected by two thirds of the change that r²SCAN shows from that mesh to a converged one, since HSE06's electronic permittivity changed by about that share in our tests.", "Those differ slightly, which adds to the error of any difference between the runs, and can by itself fail a check."]}, "values": {"electronic_permittivity": 10.29, "static_permittivity": 12.5, "refractive_index": 3.208, "birefringence": 0.019, "lowest_optical_vibration_at_Γ_in_cm⁻¹": 53, "highest_vibration_at_Γ_without_the_longitudinal_shift_in_cm⁻¹": 398, "highest_vibration_at_Γ_with_the_longitudinal_shift_in_cm⁻¹": 412}, "structure": {"cell": {"a": 5.913, "c": 10.948}, "sites": [["Cd", "4a", 0, 0, 0], ["Si", "4b", 0, 0, 0.5], ["As", "8d", 0.2909, 0.25, 0.125]], "relaxed_in": "PBE0", "starting_structure": "a calculated one from the Materials Project"}, "notes_on_the_results": {"notes": ["Our DFT code calculated the response to a field and the vibrations at Γ by perturbation theory in PBE0, for the relaxed crystal. The force constants come from a coarser k-mesh than usual, and are corrected by the change that r²SCAN shows between the two. The field's k-mesh was a little too coarse. So the response is corrected by two thirds of the change that r²SCAN shows from that mesh to a converged one, since HSE06's electronic permittivity changed by about that share in our tests. Uncorrected, its mean is 10.16.", "Electronic permittivity ε∞, with the ions held: 10.33 in the plane of a and b and 10.21 along c, with a mean of 10.29. Well below the gap and above the vibrations, the mean gives a refractive index of 3.208, and the birefringence is 0.019, with the lower index for a field along c.", "Born charges in e, as means over directions: Cd +2.14 (principal values +1.77, +2.32 and +2.32), Si +1.95, As −2.04 (principal values −2.19, −2.10 and −1.85).", "Static permittivity, with the ions free and the cell held: 12.7 in the plane of a and b and 12.1 along c, with a mean of 12.5. Of the 2.23 that the ions add to the mean, 0.47 comes from the vibration at 398 cm⁻¹ (kinetic energy 79% Si and 21% As), 0.46 from that at 118 cm⁻¹ (51% As, 33% Cd and 16% Si) and 0.41 from that at 181 cm⁻¹ (59% As and 31% Cd). The lowest vibration that adds 0.1 or more is at 86 cm⁻¹ (43% Cd, 39% As and 18% Si), and adds 0.12. The polar vibrations' mean frequency, weighted by what each adds and taken over inverse squares, is 166 cm⁻¹. That leaves out those under 86 cm⁻¹, which together add only 0.06.", "Optical vibrations at Γ, without the longitudinal shift, in cm⁻¹: 53* (×2), 79, 86*, 118* (×2), 181* (×2), 185, 195* (×2), 197, 203*, 216, 226, 378* (×2), 380*, 390, 398* (×2). Those marked * are infrared-active. The lowest one's kinetic energy is 65% Cd and 34% As, and the highest one's 79% Si and 21% As. With the field that a long polar wave brings, the highest frequency in any direction is 412 cm⁻¹."]}, "run_times": {"this_calculation": ["Our DFT code, PBE0 DFPT Γ-point phonons with their ground state (8 atoms, 32 k-points): 7.2 min on 16 vCPUs (AMD EPYC).", "Our DFT code, r²SCAN DFPT Γ-point phonons with their ground state (8 atoms, 32 k-points): 27 s on 4 vCPUs (AMD EPYC).", "Our DFT code, r²SCAN DFPT Γ-point phonons with their ground state (8 atoms, 147 k-points): 18 s on 16 vCPUs (AMD EPYC).", "Our DFT code, PBE0 single point (8 atoms, 75 k-points): 18 s on 16 vCPUs (AMD EPYC).", "Our DFT code, PBE0 DFPT permittivity and Born charges with their ground state, 2 runs (8 atoms): 8.8 min (75 k-points) and 15 min (6×6×6 k-mesh) on 32 vCPUs (AMD EPYC).", "Our DFT code, r²SCAN DFPT permittivity and Born charges with their ground state (8 atoms, 75 k-points): 3.5 min on 4 vCPUs (AMD EPYC).", "Our DFT code, r²SCAN DFPT permittivity and Born charges with their ground state (8 atoms, 6×6×6 k-mesh): 99 s on 16 vCPUs (AMD EPYC).", "Our DFT code, r²SCAN DFPT permittivity and Born charges with their ground state (8 atoms, 147 k-points, further k-points of its own for the field's response): 34 s on 16 vCPUs (Intel Xeon).", "Together these used 16 vCPU-hours."]}}